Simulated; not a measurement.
{"formula": "Mg2Ir5B2As", "space_group": "P4/mbm", "property": "electric field gradients and quadrupole couplings", "method": {"name": "r²SCAN", "program": "dft", "known_error": "These runs use's own PAW data, which differ from the ground state's."}, "notes": ["The gradients are for atoms at rest. Vzz is the tensor's principal value of largest size. A coupling is the size of eQVzz/h, for the isotope's tabulated quadrupole moment Q (Stone, IAEA, INDC(NDS)-0833, 2021). A site's number counts its element's sites in the structure's order.", "Spin–orbit coupling is left out, which can move the gradients at and beside Ir. In our tests it moved some heavy elements' by next to nothing, and Bi's in Bi₂Se₃ by over half."], "caution": "Some of these results are doubtful; see the notes after them.", "structure": {"cell": {"a": 9.393, "c": 2.963}, "sites": [["Mg", "4g", 0.1747, 0.6747, 0], ["Ir", "2c", 0, 0.5, 0.5], ["Ir", "8j", 0.0734, 0.215, 0.5], ["B", "4g", 0.3748, 0.8748, 0], ["As", "2a", 0, 0, 0]], "relaxed_in": "r²SCAN", "starting_structure": "a calculated one from the Materials Project"}, "values": {"sites": {"Mg": {"Vzz_1e21_V_per_m2": 0.87, "asymmetry": 0.02, "isotope": "25Mg", "quadrupole_coupling_size_MHz": 4.17, "highest_NQR_line_MHz": 1.25}, "Ir1": {"Vzz_1e21_V_per_m2": -10.3, "asymmetry": 0.58, "Vzz_axis": "at right angles to c", "isotope": "191Ir", "quadrupole_coupling_size_MHz": 203, "highest_NQR_line_MHz": 107}, "Ir2": {"Vzz_1e21_V_per_m2": -4.18, "asymmetry": 0.56, "Vzz_axis": "at right angles to c", "isotope": "191Ir", "quadrupole_coupling_size_MHz": 82.5, "highest_NQR_line_MHz": 43.3}, "B": {"Vzz_1e21_V_per_m2": 0.36, "asymmetry": 0.74, "isotope": "11B", "quadrupole_coupling_size_MHz": 0.354, "highest_NQR_line_MHz": 0.192}, "As": {"Vzz_1e21_V_per_m2": 4.84, "asymmetry": 0.0, "isotope": "75As", "quadrupole_coupling_size_MHz": 36.4, "highest_NQR_line_MHz": 18.2}}}, "ground_state": {"method": "r²SCAN", "program": "dft", "energy_above_hull_meV_per_atom": 22, "magnetic_order": "none"}, "notes_on_the_results": {"notes": ["At Ir1, a coarser mesh of k-points changes the gradient by 6%.", "At Ir2, a coarser mesh of k-points changes the gradient by 17%.", "By Löwdin's projections in the DFT code, Ir1's d orbitals hold 8.06 electrons, and dxy + dx²−y² − (dxz + dyz)/2 − dz² is +0.30, with z along the axis of Vzz; Ir2's d orbitals hold 8.14 electrons, and dxy + dx²−y² − (dxz + dyz)/2 − dz² is −0.02, with z along the axis of Vzz. These counts move charge from anions to cations, so they compare only between sites with like neighbours, and to about 0.03 electron. A positive imbalance makes Vzz more positive, but uneven p orbitals, which aren't counted, often outweigh it.", "The gradient at Ir1 and Ir2 is less sure than the known error says.", "At Mg, B and As, a coarser mesh of k-points may change the gradient by up to a quarter, or by 0.04 × 10²¹ V/m² where it is small."]}, "run_times": {"this_property": ["r²SCAN single point with electric field gradients (20 atoms, 700 k-points): 41 s on 4 vCPUs (AMD EPYC).", "r²SCAN single point with electric field gradients on a coarser k-mesh as a check (20 atoms, 352 k-points): 48 s on 4 vCPUs (Intel Xeon).", "r²SCAN single point (20 atoms, 352 k-points): 29 s on 16 vCPUs (Intel Xeon).", "Together these used 14 vCPU-minutes."]}}